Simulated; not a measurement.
{"formula": "MgNi2PdN", "space_group": "P4/mmm", "property": "relaxed structure and formation energy", "method": {"name": "r²SCAN", "program": "dft", "known_error": "On compounds other than oxides and halides in our tests, it missed measured formation enthalpies by 0.06 eV per atom and volumes by 1.6% on average. Its competing phases and elements may have used any of our builds. Put on one zero, their energies agreed within 0.13 meV per atom in nine of ten, but about one magnetic run in fifty ended in another state."}, "notes": ["A learned potential took the relaxation's first steps, and DFT finished it. No distortion of lower symmetry was looked for, except any that an order of spins or orbitals brings, so the crystal may be unstable against one.", "The hull is built from a list of measured and predicted phases of these elements, in the same method. Most of those were relaxed by a learned potential and then loosely by DFT, which in a few left the potential's cell as it was.", "In our tests the cohesive energies of 22 transition metals missed by 0.4 eV per atom on average, and a compound carries its elements' errors in proportion.", "The states at the Fermi level are averaged over about 0.1 eV.", "Our list of phases has no other structure of this formula, so none was compared."], "values": {"formation_energy_eV_per_atom": -0.266, "energy_above_hull_meV_per_atom": 66, "cohesive_energy_eV_per_atom": 4.25, "band_gap_eV": 0.0, "states_at_fermi_level_per_eV_per_atom": 0.55, "unenhanced_sommerfeld_coefficient_mJ_per_K2_per_mol_of_atoms": 1.29, "density_g_per_cm3": 7.49, "volume_Å3_per_atom": 11.63, "magnetic_order": "none", "dimensions_of_bonding": 3, "is_polar": false, "nearest_neighbours_Å": {"Ni–N": 1.86, "Mg–N": 2.1, "Mg–Pd": 2.63}, "neighbours": {"Mg": "2 N at 2.10 Å (180° apart), 4 Pd at 2.63 Å and 8 Ni at 2.80 Å", "Ni": "2 N at 1.86 Å (180° apart), 4 Ni at 2.63 Å, 4 Mg at 2.80 Å and 4 Pd at 2.80 Å", "Pd": "4 Mg at 2.63 Å and 8 Ni at 2.80 Å [cuboctahedron]", "N": "4 Ni at 1.86 Å and 2 Mg at 2.10 Å [NNi₄Mg₂ octahedron]"}, "shortest_distances_of_other_pairs_Å": {"Mg–Mg": 3.72, "Pd–Pd": 3.72}, "lowest_mixture_of_other_formulas": [{"formula": "Ni", "share_of_atoms": 0.4}, {"formula": "MgPd3", "space_group": "I4/mmm", "share_of_atoms": 0.267, "formation_energy_eV_per_atom": -0.471, "structure_is_from": "the Materials Project"}, {"formula": "Mg3N2", "space_group": "Ia-3", "share_of_atoms": 0.222, "formation_energy_eV_per_atom": -0.922, "structure_is_from": "the Materials Project"}, {"formula": "N2", "space_group": "Pa-3", "share_of_atoms": 0.111, "formation_energy_eV_per_atom": -0.016, "structure_is_from": "the Materials Project"}], "energy_above_that_mixture_meV_per_atom": 66}, "structure": {"cell": {"a": 3.722, "c": 4.198}, "sites": [["Mg", "1a", 0, 0, 0], ["Ni", "2e", 0, 0.5, 0.5], ["Pd", "1c", 0.5, 0.5, 0], ["N", "1b", 0, 0, 0.5]], "relaxed_in": "r²SCAN", "before_relaxation": {"source": "a calculated one from the Alexandria database", "space_group": "P4/mmm", "cell": {"a": 3.747, "c": 4.261}, "sites": [["Mg", "1a", 0, 0, 0], ["Ni", "2e", 0, 0.5, 0.5], ["Pd", "1c", 0.5, 0.5, 0], ["N", "1b", 0, 0, 0.5]]}}, "notes_on_the_results": {"notes": ["The formation energy is relative to hcp Mg, ferromagnetic fcc Ni, fcc Pd (ferromagnetic in r²SCAN, unlike the real metal; the moments lower that metal by about 10 meV per Pd atom) and N₂ molecules.", "No lower state came from starting with parallel or opposed spins."]}, "run_times": {"relaxation_and_ground_state": ["The learned potential PET-OMat, first guess at the structure, which DFT may not use (5 atoms): 8 s on 4 vCPUs (AMD EPYC).", "r²SCAN single point, 12 runs: from 5 s (5 atoms, 588 k-points, light settings) to 25 s (10 atoms, 300 k-points, spin-polarised, light settings) on 4 vCPUs, summing to 2.4 min.", "r²SCAN relaxation (5 atoms, 588 k-points, 5 steps): 12 s on 4 vCPUs (AMD EPYC).", "r²SCAN single point with band energies (5 atoms, 768 k-points, bands at 326 k-points): 16 s on 4 vCPUs (AMD EPYC).", "Together these used 12 vCPU-minutes."]}}